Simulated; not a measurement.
{"formula": "CaMgSi2O6", "space_group": "C2/c", "property": "relaxed structure and ground state", "method": {"name": "optB86b-vdW", "program": "VASP 6.6.1", "in_general": "The crystal is relaxed with density functional theory in VASP, a plane-wave PAW code, using optB86b-vdW, a nonlocal van der Waals functional, with spin. DFT starts from a learned potential's guess (PET-MAD or PET-OMat) where that lies near the starting structure, and from the starting structure too where the guess goes far. A few collinear magnetic orders are tried wherever a moment survives, and the relaxation keeps the starting symmetry unless such an order lowers it. All this is at 0 K, for perfectly ordered crystals, without zero-point energy, spin–orbit coupling or a Hubbard U. VASP gives the energies, forces and stresses, and our own optimiser moves the atoms and the cell, with the stress corrected for the finite cutoff."}, "values": {"volume_Å3_per_atom": 11.07, "density_g_per_cm3": 3.25, "formation_energy_eV_per_atom": -3.1, "band_gap_eV": 5.18, "least_direct_gap_eV": 5.18, "magnetic_order": "none"}, "structure": {"cell": {"a": 9.793, "b": 8.911, "c": 5.274, "beta": 105.74}, "sites": [["Ca", "4e", 0, 0.1978, 0.25], ["Mg", "4e", 0, 0.5911, 0.25], ["Si", "8f", 0.2137, 0.0944, 0.7695], ["O", "8f", 0.1151, 0.4114, 0.1424], ["O", "8f", 0.1381, 0.252, 0.676], ["O", "8f", 0.1481, 0.0199, 0.0057]], "relaxed_in": "optB86b-vdW", "starting_structure": "a measured one from the Crystallography Open Database", "before_relaxation": {"space_group": "C2/c", "cell": {"a": 9.74, "b": 8.917, "c": 5.25, "beta": 105.87}, "sites": [["Ca", "4e", 0, 0.1985, 0.25], ["Mg", "4e", 0, 0.5919, 0.25], ["Si", "8f", 0.2138, 0.0932, 0.7706], ["O", "8f", 0.1155, 0.4131, 0.1419], ["O", "8f", 0.1391, 0.2502, 0.6822], ["O", "8f", 0.1493, 0.0174, 0.0046]]}}, "measured": ["Measured at an unlisted temperature: a = 9.740 Å, b = 8.917 Å, c = 5.250 Å and β = 105.87° (Thompson and Downs, American Mineralogist, 2007; COD 1000007). The relaxed volume is 1.0% larger. In the measured cell, the relaxed fractional coordinates put every atom within 0.04 Å of its measured place."], "notes_on_the_results": {"notes": ["Relaxed CaMgSi₂O₆: space group C2/c, 20 atoms in the primitive cell, 11.07 Å³ per atom, 3.25 g/cm³", "Neighbours: Ca has 8 O at 2.34 to 2.70 Å. Mg has 6 O (2 at 2.05, 2 at 2.07 and 2 at 2.12 Å) [MgO₆ octahedron, angles 82 to 94°]. Si has 4 O at 1.60 to 1.70 Å [SiO₄ tetrahedron, angles 103 to 118°]. O1 has 1 Si at 1.61 Å, 2 Mg at 2.07 and 2.12 Å and 1 Ca at 2.36 Å. O2 has 1 Si at 1.60 Å, 1 Mg at 2.05 Å and 1 Ca at 2.34 Å. O3 has 2 Si at 1.68 and 1.70 Å (135° apart) and 2 Ca at 2.57 and 2.70 Å. The shortest Mg–Mg distance is 3.10 Å, Ca–Si 3.10 Å, Si–Si 3.13 Å, Mg–Si 3.23 Å and Ca–Mg 3.24 Å.", "Formation energy: −3.100 eV per atom, from fcc Ca (space group Fm-3m), hcp Mg (space group P6_3/mmc), Si (space group Fd-3m) and O₂ molecules.", "Magnetism: no moments survive from a start with parallel spins.", "Band gap (optB86b-vdW): 5.18 eV, direct, at Γ."]}, "run_times": {"this_calculation": ["VASP, optB86b-vdW single point, 2 runs (20 atoms): 93 s (24 k-points, spin-polarised, light settings) and 2.0 min (90 k-points) on 32 vCPUs (AMD EPYC).", "The learned potential PET-OMat, finite-difference Hessian to precondition DFT's relaxation (20 atoms): 12 s on 4 vCPUs (AMD EPYC).", "VASP, optB86b-vdW relaxation (20 atoms, 24 k-points, 4 steps): 2.4 min on 32 vCPUs (AMD EPYC).", "VASP, optB86b-vdW single point with band energies (20 atoms, 45 k-points, bands at 120 k-points): 2.5 min on 32 vCPUs (Intel Xeon).", "Together these used 4.5 vCPU-hours."]}}